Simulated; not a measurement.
{"molecule": "WSF", "what": "How fluorosulfidotungsten ionises, takes up an electron and breaks into ions, in the gas", "formula": "FSW", "about": "Each species is calculated as one molecule in vacuum, in its lowest form found. Molecules are chosen to fill series, and some have never been made.", "series": ["The ions of WSFₙ, in the gas", "Ions by the loss of S from WSFₙ, in the gas", "Ions by the loss of F from WSFₙ, in the gas"], "method": {"program": "PySCF 2.15.1, with density fitting. Our own code converges most of its orbitals, by direct minimisation, moves the atoms, and does some of its sums in a faster order.", "structures": "Relaxed in ωB97X-D3(BJ) and def2-TZVP (def2-SVP on C and H past 12 atoms), with core potentials beyond Kr, and with diffuse s and p functions for an anion. Differences of its forces gave the harmonic vibrations. Hirshfeld's charges and spins rest on spherical, spin-restricted Hartree–Fock atoms in their ground configurations, with fractional fillings.", "search": "A neutral's shapes, conformers and spins were searched with the learned potential OrbMol-v2, and then with DFT. Each ion was relaxed in its likely spins, first in def2-SVP, from the neutral's structure, from forms that the potential proposed and, with up to 8 atoms, from stretched and bent ones. It's the lowest form that any start reached, even if its bonds changed. Other isomers weren't searched for, and may lie lower.", "energies": "Differences of single points on those structures, with all electrons and scalar relativity (X2C), in x2c-TZVPPall with diffuse s, p and d functions (on H, x2c-TZVPall with a diffuse s). Each electronic state is the lowest found in ωB97X-D3(BJ), and the other methods start from it. Open shells are unrestricted, and so is a singlet where that was found to lower it. The main method is ωB97M-V, whose VV10 term is added after convergence, and B2GP-PLYP is a double hybrid. Each species has the spin that is lowest in ωB97M-V, unless all three other functionals put another lower. PBE0, and r²SCAN more so, tend to spread a hole or an extra electron too widely, which makes such ions too stable. An anion counts only if it holds its electron, in ωB97M-V and at its own structure, since the energy of one that doesn't depends on the basis.", "CCSD(T)": "On BHandHLYP's determinant of the same state, in x2c-QZVPPall with diffuse s to f functions (on H, x2c-TZVPPall with diffuse s and p). The empty orbitals are cut to the natural ones with fillings over about 10⁻⁴, and MP2 adds the rest. The valence is correlated, with the outer core of groups 1 to 12 and the filled d shell of groups 13 and 14. It isn't extrapolated to a complete basis.", "shared_terms": "Every method's value includes the same spin–orbit shift, from two-component X2C with Boettger's screening, in a split-valence basis, with 30% exact and 70% non-collinear Slater exchange, whose spin part is scaled where a transition metal's spin would otherwise change. In tests that scaling itself lowered a state by up to 0.14 eV (2% of an ionisation energy), and which states had it isn't recorded. The shift can also miss much of a degenerate level's lowering, which matters most in small radicals of heavy metals. Adiabatic values and thresholds are for 0 K, with the same unscaled zero-point energies. Vertical ones have none. An affinity is positive where the anion lies below the neutral.", "neutrals_whose_search_was_refined_in_PBE0-D3(BJ)_in_dft": ["WF"]}, "checks_against_measurements": ["On 24 measured vertical ionisation energies of transition metals' compounds (d⁰ and d¹⁰ halides and oxides, metallocenes and two carbonyls), ωB97M-V is off by a mean of 0.22 eV (2.3%), which passes the limit of 5% that was set beforehand, as do its trends. It had no case like this one, so this counts as unchecked.", "On 23 measured adiabatic ionisation energies of transition metals' compounds (small oxides, carbonyls, Cp compounds and three monofluorides), ωB97M-V is off by a mean of 0.22 eV (2.9%), which passes the limit of 5% that was set beforehand, as do its trends. It had no case like this one, so this counts as unchecked.", "On 36 measured adiabatic electron affinities of transition metals' compounds (mostly oxides and carbonyls, with only two halides), ωB97M-V is off by a mean of 0.20 eV (9.8%), which passes the limit of 12% that was set beforehand, as do its trends. It had no case like this one, so this counts as unchecked.", "On 14 measured vertical detachment energies (two thirds of them of metal halides' closed-shell anions), ωB97M-V is off by a mean of 0.13 eV (2.7%), but that is too few to judge. It gave no value for 1 more. Its mean signed error is -2.0%, and its largest is 0.22 eV. Its differences between related molecules are 17% off, and 5 of the 5 that are clearly not zero have the right sign. The other methods' mean errors are PBE0-D3(BJ) 11.1% on 14, r²SCAN-D4 15.0% on 14, B2GP-PLYP-D3(BJ) 5.4% on 14, CCSD(T) 1.2% on 14.", "On 16 measured thresholds of dissociative ionisation (of halomethanes, three hydrides and three carbonyls), ωB97M-V is off by a mean of 0.25 eV (2.1%), which passes the limit of 3% that was set beforehand, as do its trends. It had no case like this one, so this counts as unchecked.", "Vertical affinities and the other thresholds have no check of their own."], "check_of_the_search": "120 of these molecules, of up to 25 atoms, were drawn at random and calculated again from other starts, with twice the search. Of 63 main-group ones, 59 kept their ionisation energies and adiabatic affinity within 0.05 eV (about 0.5% of an ionisation energy), and in 1 a value changed by over 0.2 eV or only one search found the ion. Of 57 with a transition metal, 54 kept their ionisation energies and adiabatic affinity within 0.05 eV (about 0.5% of an ionisation energy), and in none a value changed by over 0.2 eV or only one search found the ion.", "check_in_a_second_code": "Psi4 1.11 repeated ωB97M-V's single points for 56 small molecules drawn at random, from its own first guess and with no search for the electronic state. Of 99 adiabatic ionisation energies and affinities, 88 agree within 0.02 eV (about 0.2% of an ionisation energy, or 1% of an affinity), and 9 differ by over 0.1 eV. In 8 of those Psi4's total energies are the higher, as they would be if it stopped in a higher state. The median difference is 0.3 meV. ", "doubts": ["Some of these results are doubtful; see the notes after them."], "ionisation": {"vertical_ionisation_energy": {"eV": {"ωB97M-V": 9.2, "PBE0-D3(BJ)": 9.26, "r²SCAN-D4": 9.18, "B2GP-PLYP-D3(BJ)": 9.28, "CCSD(T)": 9.18}, "agreement": "They agree on its sign, and span 0.10 eV (1% of ωB97M-V's).", "of_which_eV": {"spin–orbit": -0.09}}, "adiabatic_ionisation_energy": {"eV": {"ωB97M-V": 8.48, "PBE0-D3(BJ)": 8.5, "r²SCAN-D4": 8.4, "B2GP-PLYP-D3(BJ)": 8.39, "CCSD(T)": 8.47}, "agreement": "They agree on its sign, and span 0.11 eV (1% of ωB97M-V's).", "of_which_eV": {"zero-point": 0.02, "spin–orbit": -0.05}}, "the_ion's_relaxation_from_the_neutral's_structure_in_ωB97M-V_eV": -0.77, "the_orbital_that_is_emptied_in_ωB97M-V": {"percent_on": {"W 5d": 57, "W 6s": 26, "S 3p": 10, "beyond the free atoms' filled and partly filled shells": 4}, "rms_radius_Å": 1.5, "without_that_electron_it_is_a": "triplet"}}, "attachment": {"vertical_electron_affinity": {"eV": {"ωB97M-V": 2.06, "PBE0-D3(BJ)": 1.72, "r²SCAN-D4": 1.56, "B2GP-PLYP-D3(BJ)": 1.92, "CCSD(T)": 1.91}, "agreement": "They agree on its sign, and span 0.50 eV (24% of ωB97M-V's).", "of_which_eV": {"spin–orbit": 0.06}}, "adiabatic_electron_affinity": {"eV": {"ωB97M-V": 2.15, "PBE0-D3(BJ)": 1.78, "r²SCAN-D4": 1.59, "B2GP-PLYP-D3(BJ)": 2.01, "CCSD(T)": 2.02}, "agreement": "They agree on its sign, and span 0.56 eV (26% of ωB97M-V's).", "of_which_eV": {"zero-point": 0.01, "spin–orbit": 0.05}}, "anion's_vertical_detachment_energy": {"eV": {"ωB97M-V": 2.27, "PBE0-D3(BJ)": 1.88, "r²SCAN-D4": 1.69, "B2GP-PLYP-D3(BJ)": 2.12, "CCSD(T)": 2.09}, "agreement": "They agree on its sign, and span 0.58 eV (26% of ωB97M-V's).", "of_which_eV": {"spin–orbit": 0.07}}, "the_ion's_relaxation_from_the_neutral's_structure_in_ωB97M-V_eV": -0.1, "the_extra_electron's_orbital_in_the_relaxed_anion_in_ωB97M-V": {"percent_on": {"W 6s": 62, "W 5d": 36}, "rms_radius_Å": 1.9, "without_that_electron_it_is_a": "quartet"}}, "breaking": {"a_threshold_is": "The least energy that an electron has to bring, for two parts at rest in their lowest forms. An ion can appear later than that, since no barrier or rate of breaking is calculated, and attachment happens only at the molecule's resonances, which aren't calculated either. A negative threshold means that the step gives out energy. To break a bond into neutrals or an ion pair, an electron usually has to excite the molecule first, which can take several eV more than the energy given. Only the breaks that are listed were calculated, and another, such as one within a ligand or the loss of H2 or HX, may need less.", "breaks": [{"parts": [{"species": "WF", "name": "tungsten monofluoride", "spins": {"WF": "sextet", "WF⁺": "quintet", "WF⁻": "quintet"}, "in_ωB97M-V_eV": {"adiabatic ionisation energy": 7.97, "adiabatic electron affinity": 1.36}}, {"species": "S", "name": "sulfur atom", "spins": {"S": "triplet", "S⁺": "quartet", "S⁻": "doublet"}, "in_ωB97M-V_eV": {"adiabatic ionisation energy": 10.38, "adiabatic electron affinity": 2.13}}], "thresholds": [{"bond dissociation energy at 0 K": "WSF → WF + S", "eV": {"ωB97M-V": 5.59, "PBE0-D3(BJ)": 5.61, "r²SCAN-D4": 5.78, "B2GP-PLYP-D3(BJ)": 5.84, "CCSD(T)": 5.69}, "agreement": "They agree on its sign, and span 0.25 eV (4% of ωB97M-V's).", "of_which_eV": {"zero-point": -0.04, "spin–orbit": 0.01}}, {"dissociative ionisation": "e⁻ + WSF → WF⁺ + S + 2 e⁻", "eV": {"ωB97M-V": 13.56, "PBE0-D3(BJ)": 13.69, "r²SCAN-D4": 13.88, "B2GP-PLYP-D3(BJ)": 13.77, "CCSD(T)": 13.69}, "agreement": "They agree on its sign, and span 0.32 eV (2% of ωB97M-V's).", "of_which_eV": {"zero-point": -0.03, "spin–orbit": -0.11}, "dissociation_energy_of_WSF⁺_into_these_in_ωB97M-V_eV": 5.08}, {"dissociative ionisation": "e⁻ + WSF → WF + S⁺ + 2 e⁻", "eV": {"ωB97M-V": 15.97, "PBE0-D3(BJ)": 16.01, "r²SCAN-D4": 16.16, "B2GP-PLYP-D3(BJ)": 16.1, "CCSD(T)": 15.94}, "agreement": "They agree on its sign, and span 0.22 eV (1% of ωB97M-V's).", "of_which_eV": {"zero-point": -0.04, "spin–orbit": 0.02}, "dissociation_energy_of_WSF⁺_into_these_in_ωB97M-V_eV": 7.49}, {"dissociative attachment": "e⁻ + WSF → WF⁻ + S", "eV": {"ωB97M-V": 4.23, "PBE0-D3(BJ)": 4.57, "r²SCAN-D4": 4.81, "B2GP-PLYP-D3(BJ)": 4.59, "CCSD(T)": 4.35}, "agreement": "They agree on its sign, and span 0.58 eV (14% of ωB97M-V's).", "of_which_eV": {"zero-point": -0.05, "spin–orbit": -0.01}, "dissociation_energy_of_WSF⁻_into_these_in_ωB97M-V_eV": 6.38}, {"dissociative attachment": "e⁻ + WSF → WF + S⁻", "eV": {"ωB97M-V": 3.46, "PBE0-D3(BJ)": 3.54, "r²SCAN-D4": 3.65, "B2GP-PLYP-D3(BJ)": 3.83, "CCSD(T)": 3.67}, "agreement": "They agree on its sign, and span 0.37 eV (11% of ωB97M-V's).", "of_which_eV": {"zero-point": -0.04, "spin–orbit": -0.01}, "dissociation_energy_of_WSF⁻_into_these_in_ωB97M-V_eV": 5.61}, {"ion pair": "e⁻ + WSF → WF⁺ + S⁻ + e⁻", "eV": {"ωB97M-V": 11.43, "PBE0-D3(BJ)": 11.62, "r²SCAN-D4": 11.75, "B2GP-PLYP-D3(BJ)": 11.76, "CCSD(T)": 11.67}, "agreement": "They agree on its sign, and span 0.33 eV (3% of ωB97M-V's).", "of_which_eV": {"zero-point": -0.03, "spin–orbit": -0.13}}]}, {"parts": [{"species": "WS", "name": "tungsten monosulfide", "spins": {"WS": "triplet", "WS⁺": "quartet", "WS⁻": "quartet"}, "in_ωB97M-V_eV": {"adiabatic ionisation energy": 7.64, "adiabatic electron affinity": 1.6}}, {"species": "F", "name": "fluorine atom", "spins": {"F": "doublet", "F⁺": "triplet", "F⁻": "singlet"}, "in_ωB97M-V_eV": {"adiabatic ionisation energy": 17.43, "adiabatic electron affinity": 3.34}}], "thresholds": [{"bond dissociation energy at 0 K": "WSF → WS + F", "eV": {"ωB97M-V": 5.95, "PBE0-D3(BJ)": 6.13, "r²SCAN-D4": 6.47, "B2GP-PLYP-D3(BJ)": 5.95, "CCSD(T)": 5.89}, "agreement": "They agree on its sign, and span 0.58 eV (10% of ωB97M-V's).", "of_which_eV": {"zero-point": -0.04, "spin–orbit": -0.25}}, {"dissociative ionisation": "e⁻ + WSF → WS⁺ + F + 2 e⁻", "eV": {"ωB97M-V": 13.59, "PBE0-D3(BJ)": 13.43, "r²SCAN-D4": 13.63, "B2GP-PLYP-D3(BJ)": 13.47, "CCSD(T)": 13.43}, "agreement": "They agree on its sign, and span 0.20 eV (1% of ωB97M-V's).", "of_which_eV": {"zero-point": -0.04, "spin–orbit": 0.01}, "dissociation_energy_of_WSF⁺_into_these_in_ωB97M-V_eV": 5.1}, {"dissociative ionisation": "e⁻ + WSF → WS + F⁺ + 2 e⁻", "eV": {"ωB97M-V": 23.38, "PBE0-D3(BJ)": 23.56, "r²SCAN-D4": 24.0, "B2GP-PLYP-D3(BJ)": 23.32, "CCSD(T)": 23.21}, "agreement": "They agree on its sign, and span 0.79 eV (3% of ωB97M-V's).", "of_which_eV": {"zero-point": -0.04, "spin–orbit": -0.25}, "dissociation_energy_of_WSF⁺_into_these_in_ωB97M-V_eV": 14.89}, {"dissociative attachment": "e⁻ + WSF → WS⁻ + F", "eV": {"ωB97M-V": 4.35, "PBE0-D3(BJ)": 4.5, "r²SCAN-D4": 4.75, "B2GP-PLYP-D3(BJ)": 4.56, "CCSD(T)": 4.36}, "agreement": "They agree on its sign, and span 0.40 eV (9% of ωB97M-V's).", "of_which_eV": {"zero-point": -0.05, "spin–orbit": -0.32}, "dissociation_energy_of_WSF⁻_into_these_in_ωB97M-V_eV": 6.5}, {"dissociative attachment": "e⁻ + WSF → WS + F⁻", "eV": {"ωB97M-V": 2.61, "PBE0-D3(BJ)": 2.91, "r²SCAN-D4": 3.19, "B2GP-PLYP-D3(BJ)": 2.6, "CCSD(T)": 2.54}, "agreement": "They agree on its sign, and span 0.65 eV (25% of ωB97M-V's).", "of_which_eV": {"zero-point": -0.04, "spin–orbit": -0.24}, "dissociation_energy_of_WSF⁻_into_these_in_ωB97M-V_eV": 4.76}, {"ion pair": "e⁻ + WSF → WS⁺ + F⁻ + e⁻", "eV": {"ωB97M-V": 10.25, "PBE0-D3(BJ)": 10.21, "r²SCAN-D4": 10.34, "B2GP-PLYP-D3(BJ)": 10.12, "CCSD(T)": 10.09}, "agreement": "They agree on its sign, and span 0.25 eV (2% of ωB97M-V's).", "of_which_eV": {"zero-point": -0.04, "spin–orbit": 0.02}}]}], "notes": ["In ωB97M-V the lowest dissociative ionisation here is e⁻ + WSF → WF⁺ + S + 2 e⁻, at 13.56 eV. Another is lower in PBE0-D3(BJ), r²SCAN-D4, B2GP-PLYP-D3(BJ) and CCSD(T).", "In ωB97M-V the lowest dissociative attachment here is e⁻ + WSF → WS + F⁻, at 2.61 eV. It's the lowest in the other methods too."]}, "structures": [{"species": "WSF", "spin": "quartet", "⟨S²⟩_in_ωB97M-V": 3.8, "spins_relaxed": ["doublet", "quartet"], "electronic_energies_of_other_low_spins_over_this_one_eV": {"doublet": {"ωB97M-V": 0.41, "PBE0-D3(BJ)": 0.55, "r²SCAN-D4": 0.38, "B2GP-PLYP-D3(BJ)": 0.43, "note": "This is a mixture of spins (⟨S²⟩ is 1.51 in ωB97M-V), so the pure doublet's gap may differ much."}}, "starts_relaxed": {"by the learned potential": 18, "by DFT": 10}, "in_ωB97X-D3(BJ)": {"parts": [{"part": "W", "count": 1, "Hirshfeld_charge_e": 0.48, "Hirshfeld_spin": 3.05}, {"part": "S", "count": 1, "distances_Å": {"W–S": 2.109}, "Hirshfeld_charge_e": -0.24, "Hirshfeld_spin": -0.09}, {"part": "F", "count": 1, "distances_Å": {"W–F": 1.891}, "Hirshfeld_charge_e": -0.24, "Hirshfeld_spin": 0.04}], "angles_degrees": {"F–W–S": [147]}, "zero_point_energy_eV": 0.082, "harmonic_wavenumbers_cm⁻¹": "100 580 642", "atoms_Å": "W 0.000 0.000 0.000; S -0.727 -1.978 -0.091; F 1.324 1.178 0.658"}}, {"species": "WSF⁺", "spin": "triplet", "⟨S²⟩_in_ωB97M-V": 2.04, "spins_relaxed": ["singlet", "triplet", "quintet"], "electronic_energies_of_other_low_spins_over_this_one_eV": {"singlet": {"ωB97M-V": 0.26, "PBE0-D3(BJ)": 0.32, "r²SCAN-D4": 0.23, "B2GP-PLYP-D3(BJ)": 0.15, "note": "This is a mixture of spins (⟨S²⟩ is 0.94 in ωB97M-V), so the pure singlet's gap may differ much. It's probably about twice as large."}}, "starts_relaxed": {"by the learned potential": 60, "by DFT": 18}, "in_ωB97X-D3(BJ)": {"parts": [{"part": "W", "count": 1, "Hirshfeld_charge_e": 0.98, "Hirshfeld_spin": 2.06}, {"part": "S", "count": 1, "distances_Å": {"W–S": 2.043}, "Hirshfeld_charge_e": 0.13, "Hirshfeld_spin": -0.13}, {"part": "F", "count": 1, "distances_Å": {"W–F": 1.813}, "Hirshfeld_charge_e": -0.11, "Hirshfeld_spin": 0.07}], "angles_degrees": {"F–W–S": [111]}, "zero_point_energy_eV": 0.098, "harmonic_wavenumbers_cm⁻¹": "196 640 753", "atoms_Å": "W 0.000 0.000 0.000; S -0.178 -2.026 0.197; F 1.536 0.604 0.751"}}, {"species": "WSF⁻", "spin": "triplet", "⟨S²⟩_in_ωB97M-V": 2.04, "spins_relaxed": ["singlet", "triplet", "quintet"], "electronic_energies_of_other_low_spins_over_this_one_eV": {"singlet": {"ωB97M-V": 0.37, "PBE0-D3(BJ)": 0.27, "r²SCAN-D4": -0.08, "B2GP-PLYP-D3(BJ)": 0.29, "note": "This is a mixture of spins (⟨S²⟩ is 1.00 in ωB97M-V), so the pure singlet's gap may differ much. It's probably about twice as large."}}, "starts_relaxed": {"by the learned potential": 60, "by DFT": 24}, "in_ωB97X-D3(BJ)": {"parts": [{"part": "W", "count": 1, "Hirshfeld_charge_e": -0.16, "Hirshfeld_spin": 2.08}, {"part": "S", "count": 1, "distances_Å": {"W–S": 2.152}, "Hirshfeld_charge_e": -0.52, "Hirshfeld_spin": -0.09}, {"part": "F", "count": 1, "distances_Å": {"W–F": 1.934}, "Hirshfeld_charge_e": -0.32, "Hirshfeld_spin": 0.0}], "angles_degrees": {"F–W–S": [180]}, "zero_point_energy_eV": 0.072, "harmonic_wavenumbers_cm⁻¹": "32 36 527 574", "atoms_Å": "W 0.000 0.000 0.000; S -1.115 -1.809 -0.344; F 1.003 1.623 0.315"}}], "notes_on_the_results": {"doubts": ["The spin–orbit shift, which is only rough for a transition metal's ions, is 0.32 eV for e⁻ + WSF → WS⁻ + F.", "In the reference determinant of B2GP-PLYP-D3(BJ), WSF⁺ is a mixture of spins (⟨S²⟩ is 2.20, against 2.00 for a pure triplet), which makes B2GP-PLYP-D3(BJ) less sure.", "The methods disagree on the spin of WSF⁻: the singlet is lower in r²SCAN-D4, by up to 0.08 eV. The relaxed WSF⁻ is taken as the triplet in every method.", "The methods disagree on the spin of WS: the quintet is lower in PBE0-D3(BJ) and r²SCAN-D4, by up to 0.31 eV. The relaxed WS is taken as the triplet in every method.", "The methods disagree on the spin of WS: the singlet is lower in r²SCAN-D4, by up to 0.03 eV. The relaxed WS is taken as the triplet in every method.", "In the reference determinant of B2GP-PLYP-D3(BJ), WS is a mixture of spins (⟨S²⟩ is 2.35, against 2.00 for a pure triplet), which makes B2GP-PLYP-D3(BJ) less sure.", "In the reference determinant of B2GP-PLYP-D3(BJ), WS⁺ is a mixture of spins (⟨S²⟩ is 4.07, against 3.75 for a pure quartet), which makes B2GP-PLYP-D3(BJ) less sure.", "The methods disagree on the spin of WS⁻: the sextet is lower in PBE0-D3(BJ) and r²SCAN-D4, by up to 0.14 eV. The relaxed WS⁻ is taken as the quartet in every method.", "In the reference determinant of B2GP-PLYP-D3(BJ), WS⁻ is a mixture of spins (⟨S²⟩ is 4.16, against 3.75 for a pure quartet), which makes B2GP-PLYP-D3(BJ) less sure.", "In the reference determinant of CCSD(T), WSF⁺ at the neutral's structure is a mixture of spins (⟨S²⟩ is 2.19, against 2.00 for a pure triplet), which makes CCSD(T) and B2GP-PLYP-D3(BJ) less sure."]}, "run_times": ["search over shapes, conformers and spins, with the learned potential OrbMol-v2, 2 runs (2 to 3 atoms): 10 to 14 s each on 4 vCPUs (AMD EPYC, Intel Xeon).", "ωB97X-D3(BJ) relaxations of a neutral species, with its vibrations, and its single points in four functionals and with spin–orbit coupling, and its ions at that structure, its Hartree–Fock orbitals and its dipole in small fields, in PySCF, 5 runs (1 to 3 atoms): 14 to 770 s each on 4 vCPUs (AMD EPYC, Intel Xeon).", "CCSD(T) in a quadruple-zeta basis, in PySCF, 9 runs (2 to 3 atoms): 55 to 309 s each on 8 vCPUs (AMD EPYC, Intel Xeon).", "search over the ions' shapes, conformers and spins, with the learned potential OrbMol-v2 (3 atoms): 20 s on 4 vCPUs (Intel Xeon).", "ωB97X-D3(BJ) relaxations of a cation, with its vibrations, and its single points in four functionals and with spin–orbit coupling, in PySCF, 5 runs (1 to 3 atoms): 10 to 476 s each on 4 vCPUs (AMD EPYC).", "ωB97X-D3(BJ) relaxations of an anion, with its vibrations, and its single points in four functionals and with spin–orbit coupling, in PySCF, 5 runs (1 to 3 atoms): 13 to 597 s each on 4 vCPUs (AMD EPYC).", "CCSD(T) in a quadruple-zeta basis, in PySCF, 9 runs (1 to 2 atoms): 6 to 330 s each on 4 vCPUs (AMD EPYC)."]}